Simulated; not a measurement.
{"formula": "Mg(NO3)2·2H2O", "space_group": "P2_1/c", "property": "refractive index and optical absorption", "method": {"name": "r²SCAN+rVV10 by independent particles, moved to HSE06's gap, without excitons, local fields, phonons or spin–orbit coupling", "program": "dft", "known_error": "In our tests on 54 crystals with direct gaps over 1.2 eV, it missed the refractive index measured below the gap by 3% on average, while Abbe numbers were about a quarter too high, and absorption near the edge was often only half the measured."}, "notes": ["Local fields would lower the index and the absorption most for light polarised perpendicular to its layers. In our tests on four layered semiconductors, that index less the one within the layers was 0.2 to 0.6 too high, so a large birefringence may be half the real one, and a small one many times too small or of the wrong sign.", "The nitrate ion also absorbs light near 4.1 eV, by an excitation within the ion, which a band gap leaves out (in water at 303 nm: Holliman et al., 2017, Sci. Rep. 7, 11105).", "The remaining notes are on the crystal's structure and ground state.", "The gap in r²SCAN+rVV10 is typically 20 to 30% too narrow, by our tests."], "structure": {"cell": {"a": 5.682, "b": 5.862, "c": 8.504, "beta": 91.21}, "sites": [["Mg", "2a", 0, 0, 0], ["N", "4e", 0.2508, 0.1543, 0.3025], ["H", "4e", 0.3261, 0.7003, 0.0971], ["H", "4e", 0.3963, 0.7009, 0.4384], ["O", "4e", 0.0605, 0.1144, 0.2311], ["O", "4e", 0.2592, 0.7409, 0.4988], ["O", "4e", 0.2481, 0.2314, 0.9275], ["O", "4e", 0.4413, 0.0825, 0.2537]], "relaxed_in": "r²SCAN+rVV10", "starting_structure": "a calculated one from the Materials Project"}, "values": {"refractive_index_at_long_wavelengths": 1.59, "electronic_permittivity": 2.52, "refractive_index_at_589_nm": 1.61, "refractive_index_at_589_nm_by_polarisation": {"along b": 1.49, "at 8° from c": 1.62, "nearly perpendicular to the bc plane": 1.71}, "birefringence_at_long_wavelengths": 0.205, "birefringence_at_589_nm": 0.219, "abbe_number": 43, "onset_of_direct_absorption_at_1_per_μm_eV": 5.65, "onset_above_band_gap_eV": 0.1, "onset_of_direct_absorption_at_10_per_μm_eV": 6.5, "direct_absorption_at_589_nm_per_μm": 0, "efficiency_of_an_ideal_solar_cell_0.5_μm_thick_by_direct_absorption_percent": 0.0}, "ground_state": {"method": "r²SCAN+rVV10", "program": "dft", "energy_above_hull_meV_per_atom": 0, "magnetic_order": "none"}, "notes_on_the_results": {"notes": ["Every transition is moved up by 1.52 eV, which makes the least direct gap 5.55 eV, as in HSE06. That is also its band gap.", "The transition across r²SCAN+rVV10's least direct gap, at Γ, is forbidden or nearly so: its Kane energy 2|p|²/m is under 0.01 eV. The first transition at that point whose mean Kane energy is 1 eV or more lies 0.93 eV higher.", "Some polarisation reaches 1 per μm at 5.60 eV, and at 5.83 eV all of them do, a spread of 0.23 eV. The first polarisation lies at 18° from a and the last at 16° from c, 87° apart.", "Up to 13 eV, the mean ε₂, smoothed, has a peak of 5.4 at 7.1 eV.", "The onsets share the error of HSE06's gap. In our tests on crystals other than halides to which it gave 4 to 6 eV, HSE06 missed 14 measured band gaps by 0.4 eV on average, nearly always too narrow, and 28 edges of absorption by as much, either way."]}, "run_times": {"this_property": ["HSE06 single point with band energies (30 atoms, 24 k-points, bands at 4 k-points): 20 s on 16 vCPUs (AMD EPYC).", "r²SCAN+rVV10 single point with independent-particle optics, 2 runs (30 atoms, 60 k-points): 12 s (1 k-point for the optics, 45 empty bands) and 1.9 min (71 empty bands) on 16 vCPUs (AMD EPYC).", "Together these used 39 vCPU-minutes."]}}